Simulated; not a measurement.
{"formula": "Rh2CuSi", "space_group": "P4/mmm", "property": "optical response and colour of a metal", "method": {"name": "r²SCAN", "program": "dft", "known_error": "In our tests on 21 metals, its reflectance near 633 nm missed the measured one by 4 percentage points in the median, but by 19 to 28 in copper, TiN and AuAl₂, and in an earlier test by 38 in VN."}, "notes": ["The spectrum is that of independent particles, without local fields or spin–orbit coupling. The free electrons' damping isn't calculated, but taken as 0.1 eV. The transitions between bands are smeared by 0.1 eV, and their lifetimes, which would smooth peaks and dips, are left out.", "A reflectance is a flat surface's at normal incidence, and the colour is that of its mirror reflection in daylight. They and ε are means over polarisations. The film is free-standing and has that mean ε, and the sunlight is AM1.5G. The sphere is far smaller than the wavelength, and a value for a range is a mean over photon energy. The dip is the lowest clear local minimum from 390 to 750 nm, and its place is only rough.", "r²SCAN puts the filled d bands of Cu too high, so any transitions from them begin too low, in a true metal by some tenths of an eV.", "The lowest plasmon is taken as the first energy at which ε₁ rises through zero with an ε₂ under 2, or under 5 if that zero is sharp. The strongest peak of energy loss can lie far higher. Over 8 eV ε₁ often grazes zero, so the plasmon can be many eV wide, and another zero could have counted. Its energy hasn't been tested against measurement."], "structure": {"cell": {"a": 2.876, "c": 6.095}, "sites": [["Rh", "2g", 0, 0, 0.2722], ["Cu", "1c", 0.5, 0.5, 0], ["Si", "1d", 0.5, 0.5, 0.5]], "relaxed_in": "r²SCAN", "starting_structure": "a calculated one from the Alexandria database"}, "values": {"unscreened_plasma_energy_of_free_electrons_eV": 5.13, "least_unscreened_plasma_energy_over_polarisations_eV": 4.66, "polarisation_of_plasmon_and_onset": "across c", "lowest_plasmon_eV": 20.49, "interband_onset_eV": null, "reflectance_percent": {"450 nm": 52, "550 nm": 52, "633 nm": 53, "650 nm": 53}, "permittivity_at_633_nm": {"ε1": 0.26, "ε2": 19}, "dip_in_reflectance": {"wavelength_nm": 480, "reflectance_percent": 47}, "interband_ε2": {"0.5 eV": 28, "0.75 eV": 23, "1 eV": 23, "1.25 eV": 25, "1.5 eV": 22, "2 eV": 18, "3 eV": 14, "5 eV": 5.5}, "colour_CIELAB": {"L*": 77, "a*": 1, "b*": 0, "C*": 2}, "sunlight_absorbed_by_an_opaque_piece_percent": 43, "daylight_through_a_10_nm_film_percent": 25, "width_of_hyperbolic_range_eV": 0.0, "absorption_of_a_small_sphere_in_water_um2_per_um3": {"400 to 700 nm": 15, "700 to 1350 nm": 6.0}, "mean_interband_ε2_from_800_to_2500_nm": 24}, "ground_state": {"method": "r²SCAN", "program": "dft", "energy_above_hull_meV_per_atom": 43, "magnetic_order": "none"}, "notes_on_the_results": {"notes": ["The free electrons' plasma energy is 5.13 eV (5.3 across c and 4.7 along c). The plasmon is given for light polarised across c, where the crystal conducts best. That polarisation's ε₁ first rises through zero at 2.43 eV, but with an ε₂ of 16 that is too damped to count as a plasmon. The lowest zero that is sharp, or has little loss, is the plasmon at 20.49 eV.", "For light polarised across c, the ε₂ of the transitions between bands is already over 1 at 0.3 eV, the lowest energy that is looked at, so no onset is given. A clear window, in which it stays under 1 just above the plasmon, is looked for only where the plasmon lies under 5 eV.", "At 633 nm, by axis, ε is −0.79 + 20i across c and 2.4 + 17i along c. Depending on the polarisation, it reflects 55% across c and 49% along c, a contrast of 6 points.", "Between 0.5 and 5 eV, a small sphere of it in water absorbs with its most prominent peak at 4.87 eV, where its cross-section for each volume is 64 μm² per μm³ and ε is −0.26 + 5.9i for the polarisation that absorbs most. The sphere's plasmon needs ε₁ near −3.5 and a small ε₂.", "From 1.09 eV to 2.43 eV, ε₁ is negative for one polarisation and positive for another, and that is the widest of several such stretches. But to count as hyperbolic it has to be larger in size than ε₂ in both, and no such range is 0.05 eV wide. Within that stretch it comes nearest at 1.20 eV, where ε is −3.7 + 28i across c and 1.4 + 23i along c.", "The remaining notes are on the crystal's structure and ground state.", "The crystal lies 43 meV per atom above another structure of this formula, one from the Materials Project in space group Fm-3m."]}, "run_times": {"this_property": ["r²SCAN single point with independent-particle optics (4 atoms, 1,152 k-points, 56 bands, k·p interpolation between the k-points): 27 s on 4 vCPUs (Intel Xeon)."]}}